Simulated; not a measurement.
{"series": "Wet etching by HCl, with 3 further water molecules: M(OH)₂(H₂O)–NH₂", "what_changes": "the element M", "about": "These values are gathered from the members' own records, and the series may have further members that aren't given here. A pair of members is compared in the methods that have both. The methods disagree on it if two put it in opposite orders, each by more than any stated margin, and it's otherwise too close to tell if one is within that margin. Signs are counted likewise. A percentage is null where the mean size is within the margin. Agreement between methods doesn't show that they're right.", "quantities": [{"quantity": "the free-energy barrier at 25 °C, in kJ/mol, as the largest rise from the separate reactants, their complex or an intermediate", "methods_and_checks": ["Each cluster is a free molecule, whose name gives the bond that breaks after a dash, or as atoms 1 and 2 of its SMILES, and one step's rate isn't a film's etch rate. The functionals' values are def2-TZVPD single points by PySCF 2.15.1, in SMD water unless another continuum is named, on B3LYP-D4's structures, which a learned potential proposed, and with B3LYP-D4's vibrations. Any CCSD(T) is Psi4 1.11's DLPNO, with MP2's correction to the basis limit and ωB97M-V's solvation. The separate reactants are the cluster alone, and the etchant with its waters, each at 1 mol/L but for water, which is pure. Every method's barrier is along the path whose top is the lowest found by ωB97M-V, though it may start from a minimum beside that path, and every method's highest free energy is on that same path, which needn't be the lowest by the other methods. These calculations missed their check against measurements. ωB97M-V's barriers are 13 kJ/mol (17%) off on average for molecules in water, and order 49 of 53 clearly different pairs rightly, but its differences are about as far off as the measured ones are large. Against films' etch rates it's 27 kJ/mol (30%) off for Si, Ge and their compounds, and 44 (54%) too low for metals' oxides. It orders only 24 of 35 clear pairs of films rightly, and wrongly makes nitride faster than silica in dilute HF, and Ge slower than Si in H₂O₂.", "A metal starts with at most four neighbours here, fewer than it has in many solids, and so may react far more easily than its film. Its levels include its uptake of water, which is taken to be fast, so they aren't like for like with a nonmetal's. It can take up only the case's own few waters, which it shares with any second metal, so it may still have too few.", "The etchant's parts start together, and the cost of bringing them together from a dilute bath is left out."], "members": [{"member": "Al(OH)₂(H₂O)–NH₂", "note": "Binding first. Its zero leaves out the coming together of Cl⁻ and H₃O⁺ from a dilute bath, whose free energy is +22 kJ/mol by ωB97M-V at 1 mol/L, from three waters round each. The cluster's form has NH₃(Al) and OH(Al) in place of the named form's NH₂(Al) and OH₂(Al), since none was found that is clearly lower by ωB97M-V.", "ωB97M-V": 43.5, "PBE0-D3(BJ)": 41.0, "r²SCAN-D4": 44.7, "LC-ωPBE-D3(BJ)": 43.0, "CCSD(T)": 44.0, "ωB97M-V in C-PCM": 39.5}, {"member": "Ga(OH)₂(H₂O)–NH₂", "note": "Binding first. Its zero leaves out the coming together of Cl⁻ and H₃O⁺ from a dilute bath, whose free energy is +22 kJ/mol by ωB97M-V at 1 mol/L, from three waters round each. The cluster's form has NH₃(Ga) and OH(Ga) in place of the named form's NH₂(Ga) and OH₂(Ga), since none was found that is clearly lower by ωB97M-V.", "ωB97M-V": 39.4, "PBE0-D3(BJ)": 42.9, "r²SCAN-D4": 37.8, "LC-ωPBE-D3(BJ)": 43.6, "ωB97M-V in C-PCM": 35.3}, {"member": "In(OH)₂(H₂O)–NH₂", "note": "Binding first. Its zero leaves out the coming together of Cl⁻ and H₃O⁺ from a dilute bath, whose free energy is +22 kJ/mol by ωB97M-V at 1 mol/L, from three waters round each. The cluster's form has NH₃(In) and OH(In) in place of the named form's NH₂(In) and OH₂(In), since none was found that is clearly lower by ωB97M-V.", "ωB97M-V": 49.9, "PBE0-D3(BJ)": 47.8, "r²SCAN-D4": 51.7, "LC-ωPBE-D3(BJ)": 50.9, "ωB97M-V in C-PCM": 52.4}], "agreement": {"margin": 4.0, "all methods": {"on_each_member's_sign": {"agree": 3, "disagree": 0}, "on_each_pair's_order": {"agree": 2, "disagree": 0, "too_close_to_tell": 1}}, "PBE0-D3(BJ) against ωB97M-V": {"on_each_member's_sign": {"agree": 3, "disagree": 0}, "on_each_pair's_order": {"agree": 2, "disagree": 0, "too_close_to_tell": 1}, "mean_difference": -0.367, "mean_absolute_difference_as_percent_of_the_mean_size": 6.1, "mean_absolute_difference_in_changes_between_members_as_percent_of_their_mean_size": 57.1}, "r²SCAN-D4 against ωB97M-V": {"on_each_member's_sign": {"agree": 3, "disagree": 0}, "on_each_pair's_order": {"agree": 3, "disagree": 0}, "mean_difference": 0.467, "mean_absolute_difference_as_percent_of_the_mean_size": 3.5, "mean_absolute_difference_in_changes_between_members_as_percent_of_their_mean_size": 32.4}, "LC-ωPBE-D3(BJ) against ωB97M-V": {"on_each_member's_sign": {"agree": 3, "disagree": 0}, "on_each_pair's_order": {"agree": 2, "disagree": 0, "too_close_to_tell": 1}, "mean_difference": 1.57, "mean_absolute_difference_as_percent_of_the_mean_size": 4.3, "mean_absolute_difference_in_changes_between_members_as_percent_of_their_mean_size": 44.8}, "ωB97M-V in C-PCM against ωB97M-V": {"on_each_member's_sign": {"agree": 3, "disagree": 0}, "on_each_pair's_order": {"agree": 3, "disagree": 0}, "mean_difference": -1.87, "mean_absolute_difference_as_percent_of_the_mean_size": 8.0, "mean_absolute_difference_in_changes_between_members_as_percent_of_their_mean_size": 62.9}}}, {"quantity": "the path's highest free energy above the separate reactants at 25 °C, in kJ/mol", "methods_and_checks": ["Each cluster is a free molecule, whose name gives the bond that breaks after a dash, or as atoms 1 and 2 of its SMILES, and one step's rate isn't a film's etch rate. The functionals' values are def2-TZVPD single points by PySCF 2.15.1, in SMD water unless another continuum is named, on B3LYP-D4's structures, which a learned potential proposed, and with B3LYP-D4's vibrations. Any CCSD(T) is Psi4 1.11's DLPNO, with MP2's correction to the basis limit and ωB97M-V's solvation. The separate reactants are the cluster alone, and the etchant with its waters, each at 1 mol/L but for water, which is pure. Every method's barrier is along the path whose top is the lowest found by ωB97M-V, though it may start from a minimum beside that path, and every method's highest free energy is on that same path, which needn't be the lowest by the other methods. These calculations missed their check against measurements. ωB97M-V's barriers are 13 kJ/mol (17%) off on average for molecules in water, and order 49 of 53 clearly different pairs rightly, but its differences are about as far off as the measured ones are large. Against films' etch rates it's 27 kJ/mol (30%) off for Si, Ge and their compounds, and 44 (54%) too low for metals' oxides. It orders only 24 of 35 clear pairs of films rightly, and wrongly makes nitride faster than silica in dilute HF, and Ge slower than Si in H₂O₂.", "A metal starts with at most four neighbours here, fewer than it has in many solids, and so may react far more easily than its film. Its levels include its uptake of water, which is taken to be fast, so they aren't like for like with a nonmetal's. It can take up only the case's own few waters, which it shares with any second metal, so it may still have too few.", "The etchant's parts start together, and the cost of bringing them together from a dilute bath is left out."], "members": [{"member": "Al(OH)₂(H₂O)–NH₂", "ωB97M-V": 20.2, "PBE0-D3(BJ)": 21.1, "r²SCAN-D4": 21.3, "LC-ωPBE-D3(BJ)": 22.6, "CCSD(T)": 18.2, "ωB97M-V in C-PCM": 7.2}, {"member": "Ga(OH)₂(H₂O)–NH₂", "ωB97M-V": 6.6, "PBE0-D3(BJ)": 8.2, "r²SCAN-D4": 7.7, "LC-ωPBE-D3(BJ)": 13.1, "ωB97M-V in C-PCM": -7.5}, {"member": "In(OH)₂(H₂O)–NH₂", "ωB97M-V": -33.4, "PBE0-D3(BJ)": -23.4, "r²SCAN-D4": -32.5, "LC-ωPBE-D3(BJ)": -23.4, "ωB97M-V in C-PCM": -53.8}], "agreement": {"margin": 4.0, "all methods": {"on_each_member's_sign": {"agree": 2, "disagree": 1}, "on_each_pair's_order": {"agree": 3, "disagree": 0}}, "PBE0-D3(BJ) against ωB97M-V": {"on_each_member's_sign": {"agree": 3, "disagree": 0}, "on_each_pair's_order": {"agree": 3, "disagree": 0}, "mean_difference": 4.17, "mean_absolute_difference_as_percent_of_the_mean_size": 20.8, "mean_absolute_difference_in_changes_between_members_as_percent_of_their_mean_size": 17.0}, "r²SCAN-D4 against ωB97M-V": {"on_each_member's_sign": {"agree": 3, "disagree": 0}, "on_each_pair's_order": {"agree": 3, "disagree": 0}, "mean_difference": 1.03, "mean_absolute_difference_as_percent_of_the_mean_size": 5.1, "mean_absolute_difference_in_changes_between_members_as_percent_of_their_mean_size": 0.4}, "LC-ωPBE-D3(BJ) against ωB97M-V": {"on_each_member's_sign": {"agree": 3, "disagree": 0}, "on_each_pair's_order": {"agree": 3, "disagree": 0}, "mean_difference": 6.3, "mean_absolute_difference_as_percent_of_the_mean_size": 31.4, "mean_absolute_difference_in_changes_between_members_as_percent_of_their_mean_size": 14.2}, "ωB97M-V in C-PCM against ωB97M-V": {"on_each_member's_sign": {"agree": 2, "disagree": 1}, "on_each_pair's_order": {"agree": 3, "disagree": 0}, "mean_difference": -15.8, "mean_absolute_difference_as_percent_of_the_mean_size": 78.9, "mean_absolute_difference_in_changes_between_members_as_percent_of_their_mean_size": 13.8}}}, {"quantity": "the free energy of the whole reaction with the neutral reagent, between separate molecules with no explicit water at 25 °C, in kJ/mol", "methods_and_checks": ["Each cluster is a free molecule, whose name gives the bond that breaks after a dash, or as atoms 1 and 2 of its SMILES, and one step's rate isn't a film's etch rate. The functionals' values are def2-TZVPD single points by PySCF 2.15.1, in SMD water unless another continuum is named, on B3LYP-D4's structures, which a learned potential proposed, and with B3LYP-D4's vibrations. Any CCSD(T) is Psi4 1.11's DLPNO, with MP2's correction to the basis limit and ωB97M-V's solvation. The separate reactants are the cluster alone, and the etchant with its waters, each at 1 mol/L but for water, which is pure.", "Against eight measured equilibria, ωB97M-V's net reactions are 28 kJ/mol (109%) too favourable for the four in which HF replaces a borate's OH, and 6 (47%) off on average for the rest."], "members": [{"member": "Al(OH)₂(H₂O)–NH₂", "note": "The form of [NH2][Al]([OH])([OH])<-[OH2] that is used has NH₃(Al) and OH(Al) in place of the named form's NH₂(Al) and OH₂(Al), since none was found that is clearly lower by ωB97M-V.", "ωB97M-V": -12.5, "PBE0-D3(BJ)": -12.5, "r²SCAN-D4": -11.4, "LC-ωPBE-D3(BJ)": -8.8, "CCSD(T)": -12.3, "ωB97M-V in C-PCM": -9.4}, {"member": "Ga(OH)₂(H₂O)–NH₂", "note": "The form of [NH2][Ga]([OH])([OH])<-[OH2] that is used has NH₃(Ga) and OH(Ga) in place of the named form's NH₂(Ga) and OH₂(Ga), since none was found that is clearly lower by ωB97M-V.", "ωB97M-V": -24.9, "PBE0-D3(BJ)": -25.2, "r²SCAN-D4": -23.7, "LC-ωPBE-D3(BJ)": -18.1, "CCSD(T)": -22.3, "ωB97M-V in C-PCM": -23.7}, {"member": "In(OH)₂(H₂O)–NH₂", "note": "The form of [NH2][In]([OH])([OH])<-[OH2] that is used has NH₃(In) and OH(In) in place of the named form's NH₂(In) and OH₂(In), since none was found that is clearly lower by ωB97M-V.", "ωB97M-V": -55.4, "PBE0-D3(BJ)": -56.3, "r²SCAN-D4": -55.3, "LC-ωPBE-D3(BJ)": -48.6, "CCSD(T)": -53.9, "ωB97M-V in C-PCM": -53.3}], "agreement": {"margin": 4.0, "all methods": {"on_each_member's_sign": {"agree": 3, "disagree": 0}, "on_each_pair's_order": {"agree": 3, "disagree": 0}}, "PBE0-D3(BJ) against ωB97M-V": {"on_each_member's_sign": {"agree": 3, "disagree": 0}, "on_each_pair's_order": {"agree": 3, "disagree": 0}, "mean_difference": -0.4, "mean_absolute_difference_as_percent_of_the_mean_size": 1.3, "mean_absolute_difference_in_changes_between_members_as_percent_of_their_mean_size": 2.1}, "r²SCAN-D4 against ωB97M-V": {"on_each_member's_sign": {"agree": 3, "disagree": 0}, "on_each_pair's_order": {"agree": 3, "disagree": 0}, "mean_difference": 0.8, "mean_absolute_difference_as_percent_of_the_mean_size": 2.6, "mean_absolute_difference_in_changes_between_members_as_percent_of_their_mean_size": 2.6}, "LC-ωPBE-D3(BJ) against ωB97M-V": {"on_each_member's_sign": {"agree": 3, "disagree": 0}, "on_each_pair's_order": {"agree": 3, "disagree": 0}, "mean_difference": 5.77, "mean_absolute_difference_as_percent_of_the_mean_size": 18.6, "mean_absolute_difference_in_changes_between_members_as_percent_of_their_mean_size": 7.2}, "CCSD(T) against ωB97M-V": {"on_each_member's_sign": {"agree": 3, "disagree": 0}, "on_each_pair's_order": {"agree": 3, "disagree": 0}, "mean_difference": 1.43, "mean_absolute_difference_as_percent_of_the_mean_size": 4.6, "mean_absolute_difference_in_changes_between_members_as_percent_of_their_mean_size": 5.6}, "ωB97M-V in C-PCM against ωB97M-V": {"on_each_member's_sign": {"agree": 3, "disagree": 0}, "on_each_pair's_order": {"agree": 3, "disagree": 0}, "mean_difference": 2.13, "mean_absolute_difference_as_percent_of_the_mean_size": 6.9, "mean_absolute_difference_in_changes_between_members_as_percent_of_their_mean_size": 4.4}}}]}